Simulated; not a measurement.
{"formula": "SrO", "space_group": "Fm-3m", "property": "the elastic constants, and the bulk, shear and Young's moduli", "method": {"name": "small strains, starting from the crystal as relaxed in r²SCAN+rVV10", "program": "our DFT code", "run_in": "r²SCAN+rVV10", "as_run": ["Our DFT code strained the relaxed crystal, in r²SCAN+rVV10."], "in_general": "The cell is strained slightly along each independent direction, its atoms are relaxed, and the elastic constants are read from the stresses, in the ground state's own method and magnetic order. The moduli are Hill's means for a dense polycrystal at 0 K. They say how a perfect crystal gives at first, and nothing of when it yields or breaks. Our DFT code, VASP or ABINIT gives the forces and stresses, and our own scripts fit the constants to them. Outside our DFT code they also relax the atoms, and they correct VASP's stress for its cutoff."}, "notes": ["Our DFT code strained the relaxed crystal, in r²SCAN+rVV10."], "structure": {"cell": {"a": 5.14}, "sites": [["Sr", "4a", 0, 0, 0], ["O", "4b", 0.5, 0.5, 0.5]], "relaxed_in": "r²SCAN+rVV10", "starting_structure": "a measured one from the Crystallography Open Database"}, "values": {"bulk_modulus_in_GPa": 97, "shear_modulus_in_GPa": 61, "Young's_modulus_in_GPa": 152}, "notes_on_the_results": {"notes": ["Elastic constants in GPa (atoms relaxed under strains of about 1%): C₁₁ = 194, C₁₂ = 48.6, C₄₄ = 54.9.", "A polycrystal, by Hill's mean: bulk modulus 96.9 GPa, shear modulus 61.4 GPa, Young's modulus 152 GPa, Poisson's ratio 0.24."]}, "run_times": {"this_calculation": ["Our DFT code, r²SCAN+rVV10 relaxation in a fixed cell for the elastic constants, 2 runs (2 atoms, 8×8×8 k-mesh, 1 step): 4 s each on 4 vCPUs (Intel Xeon)."]}}